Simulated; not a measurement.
{"formula": "Mg6PdAu2", "space_group": "P-3m1", "property": "Bader charges", "method": {"name": "r²SCAN, with Bader's analysis of the density", "program": "our DFT code", "known_error": "In our tests on over 100 crystals, our DFT code's and VASP's mean charges of an element differed by 0.01 e in the median, and by about 0.3 e at most, in perchlorates, where our DFT code's match a calculation with all the electrons."}, "notes": ["Sites are numbered by element in the order of the structure's list, and are given only where an element's atoms differ by 0.05 e or more.", "A Bader charge is not an oxidation state: in a salt it's usually smaller, and in an alloy it also counts how the atoms share the space.", "Our own script averages the atoms' charges, and gives any maximum of the density on a bond between two like atoms of a non-metal or metalloid to those atoms.", "Electrons between the atoms, as in an electride, count as an atom's unless the density has a maximum there.", "The values leave out spin–orbit coupling."], "structure": {"cell": {"a": 4.669, "c": 8.675}, "sites": [["Mg", "2c", 0, 0, 0.3], ["Mg", "2d", "1/3", "2/3", 0.0872], ["Mg", "2d", "1/3", "2/3", 0.4371], ["Pd", "1a", 0, 0, 0], ["Au", "2d", "1/3", "2/3", 0.7552]], "relaxed_in": "r²SCAN", "starting_structure": "a calculated one from the Alexandria database"}, "values": {"mean_charges_e": {"Mg": 1.46, "Pd": -1.86, "Au": -3.46}, "charges_of_unlike_sites_e": {"Mg1": 1.47, "Mg2": 1.57, "Mg3": 1.36}, "mean_basin_volumes_Å3": {"Mg": 7.1, "Pd": 29.7, "Au": 45.7}}, "ground_state": {"method": "r²SCAN", "program": "our DFT code", "energy_above_hull_meV_per_atom": 62, "magnetic_order": "none"}, "run_times": {"this_property": ["Our DFT code, r²SCAN single point with Bader charges (9 atoms, 648 k-points): 16 s on 4 vCPUs (AMD EPYC)."]}}